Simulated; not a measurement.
{"formula": "ZnP2", "space_group": "P2_1/c", "property": "lattice thermal conductivity", "of": {"temperature_K": 600}, "method": {"name": "the phonons' Boltzmann equation with three-phonon, four-phonon and isotope scattering, and wave-like tunnelling between branches, on forces from r²SCAN", "program": "The DFT code, phono3py 4.13 and FourPhonon 1.3, with our own scripts for the force constants", "known_error": "In our test of r²SCAN near 300 K on 44 crystals that are bonded in three dimensions, it lay typically 13% above single crystals' measured values and 50% above polycrystals', and one in ten was off by a factor of 2."}, "notes": ["The conductivity is a mean over directions, for the perfect lattice as it is at 0 K, whether or not that survives to this temperature.", "The force constants were fitted to the forces in 70 randomly displaced supercells, with Born charges found by perturbation theory with r²SCAN.", "The strongest bonds set the cubic forces' share, which says little of a loosely held atom.", "The carriers' medians are weighted by the heat that each mode carries, and that of the free path needn't be the product of the other two. These medians follow whichever modes still carry the heat, so more scattering can raise them.", "Branches are counted from the lowest at each wavevector.", "The phonons' mesh has 245 wavevectors, and a listed mode's share of the heat is that of all its equivalent wavevectors together. The modes nearest Γ also stand for the longer waves that the mesh misses, so their shares, and those of the lowest frequencies, depend on the mesh.", "Tunnelling between branches is in the conductivity, and is left out of the shares of the heat and of the medians. Tunnelling isn't calculated again for any figure in grains, with one isotope or without four-phonon scattering.", "The grains' walls are taken to scatter every phonon.", "Wavevectors q are in the reciprocal axes of the conventional cell."], "values": {"conductivity_W_per_m_K": 8.4, "conductivity_by_axis_W_per_m_K": {"a": 8.1, "b": 7.8, "c": 9.3}, "isotopically_pure_conductivity_W_per_m_K": 8.5, "conductivity_in_100_nm_grains_W_per_m_K": 3.6, "lattice_thermal_diffusivity_mm2_per_s": 4.2, "isochoric_heat_capacity_MJ_per_m3_K": 2.02, "heat_carriers": {"median_free_path_nm": 150, "median_speed_km_per_s": 3.1, "median_lifetime_ps": 43, "percent_of_heat_capacity_that_carries_half_the_heat": 0.38}, "frequency_below_which_heat_is_carried_cm-1": {"50%": 48, "90%": 86}, "percent_of_heat_by_frequency_cm-1": {"0 to 20": 8, "20 to 40": 31, "40 to 60": 30, "60 to 80": 18, "80 to 100": 5, "100 to 120": 2, "120 to 140": 1, "over 140": 4}, "percent_of_heat_by_branch": {"1": 38, "2": 30, "3": 21, "4": 2, "5": 1, "6": 1, "7 to 72": 8}, "modes_that_carry_the_most_heat": [{"branch": 1, "at": "q = (0, 1/7, 0)", "equivalent_wavevectors": 2, "frequency_cm-1": 20, "speed_km_per_s": 2.9, "lifetime_ps": 380, "percent_of_heat": 5.0}, {"branch": 2, "at": "q = (0, 0, 1/7)", "equivalent_wavevectors": 2, "frequency_cm-1": 25, "speed_km_per_s": 3.9, "lifetime_ps": 160, "percent_of_heat": 3.5}, {"branch": 1, "at": "q = (0, 0, 1/7)", "equivalent_wavevectors": 2, "frequency_cm-1": 20, "speed_km_per_s": 3.0, "lifetime_ps": 240, "percent_of_heat": 3.2}, {"branch": 2, "at": "q = (1/5, 1/7, 0)", "equivalent_wavevectors": 4, "frequency_cm-1": 34, "speed_km_per_s": 3.1, "lifetime_ps": 110, "percent_of_heat": 3.1}, {"branch": 3, "at": "q = (0, 0, 1/7)", "equivalent_wavevectors": 2, "frequency_cm-1": 41, "speed_km_per_s": 6.2, "lifetime_ps": 54, "percent_of_heat": 3.0}, {"branch": 3, "at": "q = (1/5, 0, 0)", "equivalent_wavevectors": 2, "frequency_cm-1": 46, "speed_km_per_s": 5.8, "lifetime_ps": 48, "percent_of_heat": 3.0}, {"branch": 1, "at": "q = (1/5, 0, 0)", "equivalent_wavevectors": 2, "frequency_cm-1": 29, "speed_km_per_s": 3.5, "lifetime_ps": 120, "percent_of_heat": 2.8}, {"branch": 3, "at": "q = (0, 1/7, 1/7)", "equivalent_wavevectors": 4, "frequency_cm-1": 52, "speed_km_per_s": 5.4, "lifetime_ps": 35, "percent_of_heat": 2.8}], "heat_capacity_weighted_anharmonic_linewidth_percent_of_frequency": 2.0, "cubic_forces_at_classical_thermal_displacements_percent_of_harmonic": 22, "four_phonon_percent_of_heat_carrying_phonons_scattering": 11, "tunnelling_percent_of_conductivity": 3}, "structure": {"cell": {"a": 8.811, "b": 7.264, "c": 7.533, "beta": 102.34}, "sites": [["Zn", "4e", 0.082, 0.2471, 0.3945], ["Zn", "4e", 0.3923, 0.5962, 0.2243], ["P", "4e", 0.0766, 0.744, 0.8948], ["P", "4e", 0.2351, 0.5191, 0.44], ["P", "4e", 0.242, 0.5157, 0.9282], ["P", "4e", 0.3756, 0.573, 0.7165]], "relaxed_in": "r²SCAN", "starting_structure": "a calculated one from the Materials Project"}, "ground_state": {"method": "r²SCAN", "program": "dft", "energy_above_hull_meV_per_atom": 0, "magnetic_order": "none"}, "notes_on_the_results": {"notes": ["The conductivity would be 12% higher without four-phonon scattering, and 1% lower in the relaxation-time approximation.", "Our own correction for the longest sound waves, which phono3py's mesh samples poorly, gives 20% of the conductivity.", "A separate calculation of its harmonic spectrum, by frozen waves, found no imaginary mode at its own wavevectors.", "The remaining notes are on the crystal's structure and ground state.", "At its size, the gap in r²SCAN is typically 20 to 40% too narrow, by our tests, and can be under half the real one."]}, "run_times": {"this_property": ["Drawing of randomly displaced supercells: 4 s on 4 vCPUs (Intel Xeon).", "r²SCAN single point, 74 runs: from 8 s (72 atoms, 4 k-points) to 54 s (120 atoms, 9 k-points) on 16 vCPUs, summing to 22 min.", "r²SCAN DFPT permittivity and Born charges with their ground state (24 atoms, 54 k-points, 250-point k-mesh for the density and further k-points of its own for the field's response): 6.0 min on 16 vCPUs (AMD EPYC).", "phono3py and FourPhonon, phonon Boltzmann transport with three-phonon scattering and randomly sampled four-phonon processes, after a fit of force constants to given forces (24 atoms, 245 three-phonon q-points): 6.6 min on 16 vCPUs (AMD EPYC).", "Together these used 9.1 vCPU-hours."]}}